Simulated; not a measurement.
{"formula": "TiBrCl", "space_group": "Pmn2_1", "property": "magnetic ground state among collinear orders", "method": {"name": "r²SCAN+U+rVV10 (U = 1.4 eV on Ti)", "program": "dft", "known_error": "On oxides and halides with a U in our tests, it told rightly whether a magnet has a net moment or is an antiferromagnet in 158 of 184, missed measured ordered moments by 0.3 μB on average, and gave an order to 10 of 11 that really have none. Its competing phases and elements may have used any of our builds. Put on one zero, their energies agreed within 0.13 meV per atom in nine of ten, but about one magnetic run in fifty ended in another state."}, "notes": ["The moments are spins alone, and a site's is that within a sphere whose radius is about 0.4 of its atom's shortest bond.", "A label such as Ti1 counts that element's sites, in the structure's order.", "In our tests on five chlorides and bromides, the gap in r²SCAN with a U was up to 1.5 eV too narrow."], "caution": "Some of these results are doubtful; see the notes after them.", "structure": {"cell": {"a": 3.793, "b": 6.575, "c": 12.294}, "sites": [["Ti", "2a", 0, -0.0985, -0.0014], ["Ti", "2a", 0, 0.5981, 0.5], ["Br", "2a", 0, 0.2663, 0.3709], ["Br", "2a", 0, 0.9332, 0.6269], ["Cl", "2a", 0, 0.2345, 0.89], ["Cl", "2a", 0, 0.5715, 0.1092]], "relaxed_in": "r²SCAN+U+rVV10 (U = 1.4 eV on Ti)", "starting_structure": "a calculated one from the Open Quantum Materials Database"}, "values": {"magnetic_order": "antiferromagnetic", "kind_of_order_is_decided_in_this_method": true, "net_moment_μB_per_formula_unit": 0.0, "site_moments_μB": {"Ti1": [1.55, -1.55], "Ti2": [1.56, -1.56]}, "list_of_orders": [{"order": "spins opposed in half of the Ti1–Ti2 pairs at 3.83 Å, all at 6.41 Å and all at 6.44 Å", "energy_meV_per_magnetic_atom": -22}, {"order": "spins opposed in half of the Ti1–Ti2 pairs at 3.83 Å, none at 6.41 Å and none at 6.44 Å", "energy_meV_per_magnetic_atom": -22}, {"order": "spins opposed in half of the Ti1–Ti2 pairs at 3.83 Å, none at 6.41 Å and all at 6.44 Å", "energy_meV_per_magnetic_atom": -22}, {"order": "the ground state's order (spins opposed in half of the Ti1–Ti2 pairs at 3.83 Å, all at 6.41 Å and none at 6.44 Å)", "energy_meV_per_magnetic_atom": -22}, {"order": "spins opposed in all of the Ti1–Ti2 pairs at 3.83 Å, all at 6.41 Å and all at 6.44 Å", "energy_meV_per_magnetic_atom": -21}, {"order": "parallel spins", "energy_meV_per_magnetic_atom": 0}]}, "ground_state": {"method": "r²SCAN+U+rVV10", "program": "dft", "energy_above_hull_meV_per_atom": 6}, "notes_on_the_results": {"notes": ["By their coarse meshes of k-points, the list's energies can be several meV off.", "The crystal's relaxation moved far from the starting structure.", "Spins are opposed in all of the Ti1–Ti1 pairs at 3.79 Å and in all of the Ti2–Ti2 pairs at 3.79 Å.", "This is the lowest state found from 24 collinear starts. The list's distances and energies, per Ti, are from rougher runs with fewer k-points, on the structure relaxed from parallel spins. With the two compared states relaxed and with the full k-points, this state lies 24 meV per Ti below parallel spins. The order that is lowest in the list ends 0.4 meV per Ti above this one. The list leaves out further states, from −21 up.", "The electrons with a U may settle in several states, and this is the lowest that a search found in this cell."]}}